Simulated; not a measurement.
{"property": "local vibrational modes of a defect", "host": "bulk 2H-WSe₂", "formula": "WSe2", "defect": "O on a site of Se paired with a vacancy of W", "symbol": "O_Se–v_W", "charge": "-1", "space_group_of_the_host": "P6_3/mmc", "series": ["Local modes of O on a site of Se paired with another defect, in bulk 2H-WSe₂", "Local modes of O_Se–v_W in bulk 2H-WSe₂, by charge", "Local modes of O_Se–v_W(-1) across hosts"], "method": "Every value is calculated by DFT, and not measured, in the plane-wave PAW program VASP 6.6.1, and is in the meta-GGA r²SCAN unless it's under another method's name. The cell has 72 sites, on the measured lattice (Schutte et al., Journal of Solid State Chemistry, 1987, doi:10.1016/0022-4596(87)90057-0), with one mean-value k-point, a cutoff of 500 eV and the PAW files O_GW_new, Se_GW and W_sv_GW. Its charge has a uniform background, and its forces no correction for that. Each run began with a rough one in PBEsol, from neutral atoms, whose mismatch in charge can set off a BRMIX warning there. The form and spin that it starts from were the lowest at this charge in HSE06, in a search of many sites, shapes and spins in our DFT code, on an earlier build, in which this charge is stable for some Fermi levels. That leaves out states whose carrier spreads into the host's bands. Such a search misses a lower form in about 4% of cases. r²SCAN relaxed that start, and moved the light atom (O#1) by ±0.02 Å along three axes. The other force constants began as the perfect supercell's in r²SCAN, with guessed springs for new bonds. Those that a local mode needs were then calculated, by further moves along it, until at least 95% of it lay along calculated moves. That analysis is by our own code. To compare methods, the screened hybrid HSE06 and the GGAs PBEsol and RPBE were each set to relax the defect in that cell, and to move it there along the highest of those modes, up to three (only the highest of a degenerate set), allowing for a small change in their shape. All keep that one lattice. Each method's own would change its values. There is no dispersion term, spin–orbit coupling, temperature or zero-point expansion of the lattice.", "lab_check": "For modes of heavier atoms, r²SCAN passed a check against 45 measured lines in semiconductors, with none in an oxide. It found no mode for one. Its harmonic values of the rest were 2.0% off on average and 9% at worst, and its changes between defects in one host were 8% off, with the right sign in 269 of the 270 that were over 3%. HSE06 was about 2% off, and PBEsol and RPBE 3 to 4% too low. Over both H and heavier atoms, 45 isotope shifts were 4.6% off. Most of the measured lines were read in abstracts, reviews and tables, and no mode in a gap of the host's bands was among them.", "known_error": "In 95 defects in oxides, nitrides and other crystals with wide gaps, a cell of about twice this size changed local modes by 0.5% on average and 2.6% at most, but for one that relaxed otherwise. A 2×2×2 k-mesh changed those of about 120 defects by 0.2% on average and 3% at most. Harder PAW files at 950 eV changed 115 defects' modes by 0.5% on average and 7% at most. Moving every atom changed three defects' by at most 0.2%. A mode near a band's edge can count as local in one cell and not in another, and one can be missed if it's weakly localised, above all in a gap, or if it lies mostly on a displaced neighbour. Under 1,000 cm⁻¹ HSE06's values, which come from its forces, are now and then rough. ", "definitions": "A local mode here lies outside the perfect crystal's phonon bands (over 1% above their top, or in a gap and 2.5% clear of them), and has at least 30% of its kinetic energy on the light atoms and their neighbours. The defect's other atoms may have modes of their own, which are given apart, and only where they were calculated and lie over 2% above the bands. The point group is that of the atoms within about 3 Å of the defect, to 0.05 Å. Modes that it makes degenerate are given as one, at their mean, since the cell's shape and its k-points can split them, and can lower the point group too. Wavenumbers are harmonic unless they're called anharmonic, and are for each element's commonest isotope. Whether a mode shows in infrared absorption or Raman scattering isn't calculated. A light atom's force constants and own wavenumbers are with every other atom held, along its three principal axes, and aren't lines of a spectrum. Its quartiles are those of the wavenumbers among which its kinetic energy along that axis is shared once all atoms move. Inside the host's bands these are rough, since they rest mostly on the perfect crystal's force constants, and are no sharp lines. A small v is a vacancy.", "notes": ["In the search another spin lay within about 0.1 eV, so its spin is undecided."], "structure_in_r²SCAN": {"shape": "One O lies 0.72 Å from a 3-fold site of Se, with 2 W at 1.95 to 1.96 Å. A 6-fold site of W is empty, 2.41 Å from the O.", "point_group": "Cs", "atoms_Å": {"O#1": "0.000 0.000 0.000", "W#2": "-1.362 -0.913 1.050", "W#3": "0.144 1.648 1.045", "Se#4": "1.884 2.618 2.614", "Se#5": "-1.310 -2.927 2.602", "Se#6": "3.487 -0.214 2.562", "Se#7": "3.466 -0.219 -0.602", "Se#8": "1.928 -2.899 -0.605", "Se#9": "1.932 -2.921 2.553"}, "largest_force_left_eV/Å": 0.008}, "electrons_in_r²SCAN": {"net_spin_μB": 1, "moments_in_the_atoms'_spheres_μB": {"Se#6": 0.17, "Se#7": 0.19, "Se#8": 0.19, "Se#9": 0.16}, "least_gap_within_one_spin_at_the_k_point_eV": 0.33, "energies_of_other_net_spins_above_it_unrelaxed_eV": {"3 μB": 0.27}}, "top_of_the_host's_phonon_bands_in_r²SCAN": "313 cm⁻¹, from the force constants of a perfect cell of 120 sites. Those lack the long-range field of the longest longitudinal optical waves, which may lie higher, or in a gap. Without that field a gap among the optical bands can also close, and a mode in it then isn't listed.", "local_modes": [{"r²SCAN_wavenumber_cm⁻¹": 607, "degeneracy": 1, "lies": "94% above the host's phonon bands", "shares_of_its_kinetic_energy": {"O#1": 0.93, "W#2": 0.04, "W#3": 0.03}, "moves_for_a_longest_of_1": {"O#1": "0.51 -0.28 -0.81", "W#2": "-0.04 -0.02 0.04", "W#3": "-0.01 0.04 0.03"}, "changes_of_bonds_with_those_moves": {"O#1–W#2": 0.72, "O#1–W#3": 0.68}, "direction_of_O#1's_move": "36° from the c axis", "isotopes_in_r²SCAN": [{"change": "¹⁸O in place of ¹⁶O at O#1", "wavenumber_cm⁻¹": 574, "shift_cm⁻¹": -32.2}], "by_method_cm⁻¹": {"r²SCAN": 607, "HSE06": 618, "PBEsol": 594, "RPBE": 581}, "methods'_range_as_%_of_their_mean": 6.1}, {"r²SCAN_wavenumber_cm⁻¹": 466, "degeneracy": 1, "lies": "49% above the host's phonon bands", "motion": "O#1 moves to and fro between W#2 and W#3, lengthening one distance as it shortens the other: an asymmetric stretch.", "shares_of_its_kinetic_energy": {"O#1": 0.95}, "moves_for_a_longest_of_1": {"O#1": "-0.50 -0.87 -0.02"}, "changes_of_bonds_with_those_moves": {"O#1–W#2": -0.78, "O#1–W#3": 0.81}, "direction_of_O#1's_move": "89° from the c axis", "isotopes_in_r²SCAN": [{"change": "¹⁸O in place of ¹⁶O at O#1", "wavenumber_cm⁻¹": 441, "shift_cm⁻¹": -25.3}], "by_method_cm⁻¹": {"r²SCAN": 466, "HSE06": 461, "PBEsol": 469, "RPBE": 450}, "methods'_range_as_%_of_their_mean": 4.1}, {"r²SCAN_wavenumber_cm⁻¹": 317, "degeneracy": 1, "lies": "1% above the host's phonon bands, but so near them that the longest longitudinal optical waves, which the cell lacks, may reach it", "shares_of_its_kinetic_energy": {"O#1": 0.81, "W#3": 0.04, "W#2": 0.03}, "moves_for_a_longest_of_1": {"O#1": "-0.71 0.41 -0.57", "W#2": "0.03 -0.04 0.01", "W#3": "0.06 -0.01 0.01"}, "direction_of_O#1's_move": "55° from the c axis", "isotopes_in_r²SCAN": [{"change": "¹⁸O in place of ¹⁶O at O#1", "no_value": "It then mixes with other modes, or no longer counts as local."}], "by_method_cm⁻¹": {"r²SCAN": 317, "HSE06": 319, "PBEsol": 303, "RPBE": 296}, "methods'_range_as_%_of_their_mean": 7.5}, {"r²SCAN_wavenumber_cm⁻¹": 155, "degeneracy": 1, "lies": "in the gap between the host's phonon bands, from 147 to 175 cm⁻¹", "motion": "It's mostly a motion of other atoms, with under a tenth of its kinetic energy on O#1.", "shares_of_its_kinetic_energy": {"W#2": 0.23, "W#3": 0.22, "Se#5": 0.1, "Se#4": 0.08}, "moves_for_a_longest_of_1": {"O#1": "-0.62 0.36 0.43", "W#2": "-0.47 -0.84 0.07", "W#3": "0.47 0.83 0.11", "Se#4": "0.63 0.38 0.49", "Se#5": "-0.10 -0.85 0.51", "Se#6": "0.28 -0.03 0.27", "Se#7": "0.28 0.13 -0.23", "Se#8": "0.16 -0.28 -0.23", "Se#9": "0.03 -0.19 0.22"}, "changes_of_bonds_with_those_moves": {"O#1–W#2": 0.26, "O#1–W#3": 0.3}}], "light_atoms_in_r²SCAN": [{"atom": "O#1", "neighbours_Å": {"W#2": 1.947, "W#3": 1.956}, "angle_between_them_°": 99, "principal_axes": [{"axis": "-0.51 0.28 0.81", "force_constant_eV/Å²": 20.2, "own_wavenumber_cm⁻¹": 587, "quartiles_cm⁻¹": [610, 610, 610]}, {"axis": "0.50 0.87 0.02", "force_constant_eV/Å²": 12.2, "own_wavenumber_cm⁻¹": 456, "quartiles_cm⁻¹": [470, 470, 470]}, {"axis": "0.70 -0.41 0.58", "force_constant_eV/Å²": 5.29, "own_wavenumber_cm⁻¹": 300, "quartiles_cm⁻¹": [320, 320, 320]}]}], "bonds_by_method_Å": {"mean from O#1 to W#2 and W#3": {"r²SCAN": 1.952, "HSE06": 1.942, "PBEsol": 1.95, "RPBE": 1.97}}, "host_crystal": {"primitive_cell_Å": ["3.2820 0.0000 0.0000", "-1.6410 2.8423 0.0000", "0.0000 0.0000 12.9600"], "supercell_matrices": {"72 sites": [[-2, 2, 0], [-4, -2, 0], [1, 0, 1]]}}, "run_times": ["r²SCAN relaxation, force constants and local modes, in VASP, in the small cell (71 atoms): 3,252 s on 32 vCPUs (AMD EPYC).", "HSE06 relaxation and displacements, in VASP, in the small cell (71 atoms): 9,606 s on 32 vCPUs (AMD EPYC).", "PBEsol relaxation and displacements, in VASP, in the small cell (71 atoms): 1,081 s on 32 vCPUs (Intel Xeon).", "RPBE relaxation and displacements, in VASP, in the small cell (71 atoms): 1,098 s on 32 vCPUs (AMD EPYC).", "r²SCAN single point at another spin, in VASP, in the small cell (71 atoms): 161 s on 32 vCPUs (Intel Xeon)."]}